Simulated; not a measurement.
{"formula": "Rb3MnBr5", "space_group": "I4/mcm", "property": "magnetocrystalline anisotropy and orbital moments", "method": {"name": "r²SCAN with spin–orbit coupling, in the projected form, by second variation", "program": "dft", "known_error": "On insulators with first-row d³ or high-spin d⁵ ions in our tests, it missed the measured anisotropy by up to 0.35 meV per magnetic atom. On eight of those in the DFT code, second variation missed by up to 0.13 meV, which was half of that crystal's measured value, and gave the wrong sign for one with a tiny anisotropy. r²SCAN has no unique form for spins that can tilt. On 60 random magnets with small cells, in the DFT code but with older PAW data and coarser k-meshes, the spin–orbit part in its multicollinear form, which we trust less, differed from the projected form's by a median of 21%, and had the other sign for 6. In the projected form, second variation came within 10% of self-consistent runs for 56 of the 58 of those that had both."}, "notes": ["These values belong to the calculated collinear order, which may well not be the real one, and another order would have others.", "The anisotropy is for 0 K, and includes the dipolar energy. We haven't tested the orbital moments against measurements.", "An element's sites are numbered as they come in the structure.", "The remaining notes are on the crystal's structure and ground state.", "In our tests on five chlorides and bromides, the gap in r²SCAN with a U was up to 1.5 eV too narrow.", "r²SCAN+U+rVV10 can choose the wrong magnetic order, or give one to a crystal that really has none."], "caution": "Some of these results are doubtful; see the notes after them.", "structure": {"cell": {"a": 9.023, "c": 15.232}, "sites": [["Rb", "4a", 0, 0, 0.25], ["Rb", "8h", 0.1539, 0.6539, 0], ["Mn", "4b", 0, 0.5, 0.25], ["Br", "4c", 0, 0, 0], ["Br", "16l", 0.1541, 0.6541, 0.3504]], "relaxed_in": "r²SCAN+U+rVV10 (U = 1.7 eV on Mn)", "starting_structure": "a calculated one from the Materials Project"}, "values": {"anisotropy_constant_MJ_per_m3": -0.036, "anisotropy_energy_meV_per_magnetic_atom": -0.069, "easy_plane_at_right_angles_to": "c", "direction_is_clear_of_the_known_error": false, "orbital_moments_μB": {"spins along c": {"Mn": 0.012, "Br2": 0.002}, "spins along a": {"Mn": 0.014, "Br2": 0.002}}}, "ground_state": {"method": "r²SCAN+U+rVV10", "program": "dft", "energy_above_hull_meV_per_atom": 13, "magnetic_order": "antiferromagnetic", "kind_of_order_is_decided_in_this_method": false}, "notes_on_the_results": {"notes": ["In the calculated order, spins are opposed in all of the Mn–Mn pairs at 6.38 Å and in all at 7.62 Å. The real crystal's pattern can be another.", "Spin–orbit coupling is added to the collinear state by second variation. In r²SCAN the spin moments within atomic spheres are Mn ±4.34, Br2 ±0.04 μB. This calculation leaves out the U, so its moments and gap differ from the ground state's. Without spin–orbit coupling, and on a rough k-mesh, the gap is about 3.8 eV.", "The spins come out lying in the plane at right angles to c. Along c they cost 0.069 meV per magnetic atom more, so K = −0.0357 MJ/m³. In our tests on insulators semilocal functionals have missed by as much as this K, so which direction is easiest is in some doubt.", "In meV per magnetic atom, the energy along a less that along c is made of −0.075 from spin–orbit coupling in second variation and +0.006 from the dipolar fields between the atoms (without a sample's shape). Half the change in each element's spin–orbit energy is Rb +0.002, Mn −0.029, Br −0.048. That splits what two elements cause together equally between them, and would add up to the first part if second order were exact.", "Orbital moments are means over a site's atoms, projected on orthogonalised (Löwdin) atomic orbitals, in second variation, and positive where parallel to the atom's spin.", "The dipolar part is summed over the spin density of the run without spin–orbit coupling. It leaves out each atom's field on itself, taking an atom to be all the points that lie nearest to it. With touching spheres as the atoms, it would be +0.004 meV per magnetic atom, in place of +0.006.", "In its projected form, r²SCAN sees the spin density only along the direction that is being tested, so a tilt of the spins away from that direction has no exchange field.", "The finest k-mesh has 128 points, with a smearing of 0.05 eV. The directions are compared by their free energies at that smearing. The PAW data and the cutoff, of 528 eV, are the defaults of the DFT code.", "The remaining notes are on the crystal's structure and ground state.", "The magnetic order is undecided, since the lowest states are too close to rank with confidence.", "The gap depends on the order: in r²SCAN+U+rVV10 and on the same k-points, another state, with a net moment of 5.0 μB per formula unit, has a gap that is 0.15 eV narrower."]}, "run_times": {"this_property": ["r²SCAN single point (18 atoms, 16 k-points, spin-polarised): 29 s on 8 vCPUs (Intel Xeon).", "NumPy and SciPy, dipolar sum over the spin density: 39 s on 8 vCPUs (Intel Xeon).", "r²SCAN single point with force-theorem magnetic anisotropy, continued from the converged state, 2 runs (18 atoms, 16 k-points, spin-polarised): 83 s and 3.2 min (128-point k-mesh for the non-self-consistent bands) on 8 vCPUs (Intel Xeon).", "Together these used 46 vCPU-minutes."]}}